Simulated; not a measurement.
{"step": "HCOOH* → HCO* + OH*", "covered_by": "CO*, 8 in the cell, or 7.1 a nm²", "face": "Mo(110)", "about": "Part of a network of reactions for the thermal atomic layer deposition of Mo on itself. The slab was cut from the crystal at rev-vdW-DF2's lattice (a = 3.149 Å), and is 6.7 Å thick, with its lowest 50% of atoms held. In rev-vdW-DF2's tests of this slab with Cl, CO and an adatom, a finer k-mesh than the energies' moved an energy of adsorption by up to 0.03 eV (1.5%), a wider cell (where the site was the same) by 0.02 eV (0.8%), and more held layers by 0.02 eV (0.9%), where the percentages are of those energies' mean size. ", "method": "Plane-wave PAW DFT in our DFT code. rev-vdW-DF2 made the structures and vibrations, from starts that learned potentials proposed, and r²SCAN+rVV10, optB88-vdW and RPBE are single points on those structures. optB88-vdW is close kin to rev-vdW-DF2, so their agreement shows little. RPBE has no dispersion, so it binds large fragments too weakly, to the slab and to each other. A star marks what is adsorbed. Energies are electronic, with no zero-point energy unless they say so. PET-MAD ran with D3 dispersion. The slab is Mo64, with its lowest 32 atoms held, in a cell of 1.12 nm² by 22.5 Å, with a dipole correction. Its k-mesh is 2×2 shifted for structures and 3×3 for energies, which are extrapolated from a Gaussian smearing of 0.2 eV. Each energy had a search for lower electronic states. rev-vdW-DF2's also tested for a magnet, and the other methods have spin only where it found one. In a bond or a structure the slab's atoms are marked (s) and the layer's (l), and z is from the slab's highest atom under the layer alone. Atoms count as bonded within 1.22 times the sum of their covalent radii plus 0.1 Å, and hollows of different stacking aren't told apart. Wavenumbers are with the slab held still, so by the reduced mass the stretch of a bond to one of its atoms is too low, by up to about half where that atom is much the lighter. The layer is held still too, so the stretch of a heavy atom's bond to one of its light atoms can be several times too low. The layer's copies are spectators, and whatever the equation names is added to them. Every structure has that same count, which stay whole on the slab but are arranged anew, and its energy is taken against the layer alone, as its own search arranged it, which needn't be the lowest way. What is added can squeeze the spectators into the rest of a small cell, which can cost more than on a wide face at this coverage. Only a metal atom that is added, bare or in a complex, may bond to spectators, and not if one of its ligands is their like. Any other bond to one counts as another species, and so as another step. Whether such a layer would form, or last at a process's temperature, isn't tested here. Each reactant and product is at its lowest found, in a cell of its own with the whole layer.", "the_layer_alone_in_rev-vdW-DF2": {"copies_by_their_bonds": {"C to 3 Mo": 8}}, "search": "The learned potential PET-MAD began 18 scans and 40 guesses with the bonds half made, tried tops in 64 further arrangements of the spectators, and refined the lowest. DFT tried 3 of its lowest paths, and a lower one may exist. Moves between sites, of the spectators too, are taken to be faster than the step.", "known_errors": ["Against 15 barriers of small molecules on Ru, Rh, Ir and NiAl, derived from measurements (three are those of functionals that match molecular beams, one of them RPBE), the mean absolute error was 0.41 eV (46% of the mean size) in rev-vdW-DF2, 0.50 (55%) in r²SCAN+rVV10, 0.35 (39%) in optB88-vdW and 0.16 (18%) in RPBE. On average rev-vdW-DF2 put the 7 from the gas 0.56 eV (77%) too low, the 5 splittings on the surface 0.29 eV (31%) too low and the 3 recombinations 0.28 eV (22%) too high. In rev-vdW-DF2, 29 differences between them of over 0.2 eV (0.87 on average) were 58% off, and 86% had the right sign. So rev-vdW-DF2 missed our pass mark (0.2 eV and 25%, with differences under 50% off and 85% right in sign). RPBE met it. Trends between faces are barely tested. No measured case had a halogen, a precursor or a large ligand, or was on Mo or a silicide.", "That check is of clean faces. Among spectators only two values were checked, water's binding among O on Ru and CO's barrier to burning among O on Rh (with 0.44 of a layer, against the measured 0.5), and the mean absolute error was 0.18 eV (20% of the mean size) in rev-vdW-DF2, 0.33 (37%) in r²SCAN+rVV10, 0.18 (21%) in optB88-vdW and 0.27 (30%) in RPBE. These are too few for a pass.", "A lower arrangement may exist. A fragment that is no step's reactant has seldom had such a start.", "Of 161 random states and tops on covered faces, a search twice as long from another seed found one lower by over 0.1 eV for 29 (18%), by 1.12 eV at most, and only a higher one for 25. It found one for 1 of the 2 that had none.", "In 14 random cases with no spin in the narrower cells, VASP's r²SCAN+rVV10 gave the saddles' heights over their two ends within 0.008 eV of this program's on average (1.0% of their mean size), and 0.04 eV at worst."], "outcome": "The top is a saddle that was converged on DFT's forces, with a negative curvature along its mode. DFT relaxations from its two sides gave the structures before and after it. Those could stop at 0.05 eV/Å, so either may be a shelf and no true minimum.", "top_above_the_reactants_eV": {"covered": {"r²SCAN+rVV10": 0.57, "optB88-vdW": 0.31, "RPBE": 0.22}, "clean": {"rev-vdW-DF2": 0.25, "r²SCAN+rVV10": 0.28, "optB88-vdW": 0.22, "RPBE": 0.21}}, "top_above_the_free_molecule_eV": {"covered": {"r²SCAN+rVV10": -1.15, "optB88-vdW": -1.25, "RPBE": 0.02, "signs": "too near zero to tell"}, "clean": {"rev-vdW-DF2": -1.44, "r²SCAN+rVV10": -1.65, "optB88-vdW": -1.5}}, "top_above_the_products_eV": {"covered": {"rev-vdW-DF2": 1.73, "r²SCAN+rVV10": 2.13, "optB88-vdW": 1.59, "RPBE": 1.22, "range": "0.91 eV, 55% of their mean size (0.54 eV without RPBE)"}, "clean": {"rev-vdW-DF2": 1.75, "r²SCAN+rVV10": 1.91, "optB88-vdW": 1.72, "RPBE": 1.6}}, "reaction_energy_eV": {"covered": {"rev-vdW-DF2": -1.29, "r²SCAN+rVV10": -1.56, "optB88-vdW": -1.28, "RPBE": -1.01, "range": "0.55 eV, 43% of their mean size (0.28 eV without RPBE)", "signs": "agree"}, "clean": {"rev-vdW-DF2": -1.5, "r²SCAN+rVV10": -1.63, "optB88-vdW": -1.49, "RPBE": -1.39}}, "rise_of_the_top_from_the_clean_face_eV": {"r²SCAN+rVV10": 0.5, "optB88-vdW": 0.25, "RPBE": 0.47, "signs": "agree"}, "rates": {"about": "By transition-state theory, at kT/h over the highest in free energy of the top and the two sides, with no tunnelling, diffusion or count of equivalent paths. Where two fragments meet, a constant is per site, and is to be multiplied by both coverages. The adsorbate's atoms vibrate harmonically on a rigid slab, with imaginary modes and those under 50 cm⁻¹ raised to that, which understates the entropy of what is loosely bound. They leave out the layer's own vibrations and the entropy of its arrangements.", "°C": [200, 300, 400], "forward": {"rev-vdW-DF2_zero_point_change_to_the_top_eV": -0.07, "rev-vdW-DF2_prefactor_over_the_top_at_300_°C_per_s": "1.5e+13", "log10_rate_constant_per_s": {"rev-vdW-DF2": [9.1, 9.9, 10.5], "r²SCAN+rVV10": [7.7, 8.7, 9.5], "optB88-vdW": [10.5, 11.0, 11.4], "RPBE": [11.5, 11.9, 12.1], "range": [3.8, 3.2, 2.6], "range_without_RPBE": [2.8, 2.3, 1.9]}}, "backward": {"rev-vdW-DF2_zero_point_change_to_the_top_eV": -0.01, "rev-vdW-DF2_prefactor_over_the_top_at_300_°C_per_s": "1.4e+13", "log10_rate_constant_per_s": {"rev-vdW-DF2": [-5.3, -2.0, 0.2], "r²SCAN+rVV10": [-9.5, -5.5, -2.7], "optB88-vdW": [-3.8, -0.8, 1.3], "RPBE": [0.1, 2.4, 4.1], "range": [9.6, 7.9, 6.8], "range_without_RPBE": [5.7, 4.7, 4.0]}}, "from_the_gas": {"about": "Of an ideal gas that is trapped at every collision, and then either leaves or takes this step, on 15 sites a nm². It assumes a free way to where the path begins, which may be a ready hole in the layer, so the real chance may be orders of magnitude lower.", "collisions_per_site_and_s_at_10_Pa": [12000.0, 11000.0, 10000.0], "log10_chance_per_collision_if_the_way_in_is_free": {"rev-vdW-DF2": [0.0, 0.0, 0.0], "r²SCAN+rVV10": [0.0, 0.0, 0.0], "optB88-vdW": [0.0, 0.0, 0.0], "RPBE": [-4.7, -4.7, -4.6], "range": [4.7, 4.7, 4.6], "range_without_RPBE": [0.0, 0.0, 0.0]}}}, "in_rev-vdW-DF2": {"apart": {"HCOOH*": "O to 2 Mo; C to 3 Mo; O to 1 Mo", "HCO*": "C to 3 Mo; O to 3 Mo", "OH*": "O to 3 Mo"}, "along_the_path": {"before": {"eV_against_the_top_on_the_structures_mesh": -0.21, "parting_C2–O4_Å": 1.48, "bonded": "O to 2 Mo (×2); C to 1 Mo"}, "top": {"eV_against_the_top_on_the_structures_mesh": 0.0, "parting_C2–O4_Å": 1.91, "bonded": "O to 2 Mo (×2); C to 1 Mo"}, "after": {"eV_against_the_top_on_the_structures_mesh": -1.1, "parting_C2–O4_Å": 2.78, "bonded": "O to 1 Mo; C to 3 Mo; H to 1 Mo; O to 3 Mo"}}, "at_the_top": {"bonds_to_the_slab_Å": {"O1–Mo(s)": [2.25, 2.28], "C2–Mo(s)": [2.12], "O4–Mo(s)": [2.17, 2.21]}, "own_bonds_Å": {"O1–C2": 1.29, "C2–H3": 1.1}, "bader_charge_e": -0.92, "bader_charges_e": {"O1": -1.11, "C2": 0.56, "H3": 0.13, "O4": -1.09, "H5": 0.59}, "work_function_eV": {"the_layer_alone": 6.35, "with_it": 5.84}, "wavenumbers_cm-1": "281i 143 163 234 295 394 427 481 638 756 914 1127 1255 3002 3511", "to_the_nearest_spectators_Å": ["H5–O(l) 2.57", "H3–O(l) 2.68", "O1–C(l) 2.89"], "structure_Å": "O1 0.00 0.00 1.71; C2 -1.16 0.54 1.87; H3 -1.59 0.61 2.88; O4 -0.86 2.41 1.60; H5 -0.81 3.06 2.33; Mo(s) 1.37 -0.17 -0.07; Mo(s) -1.36 -0.16 -0.12; Mo(s) 0.48 2.43 -0.16; Mo(s) -2.25 2.49 -0.06; O(l) 0.09 5.46 2.12; O(l) -4.12 1.49 2.86; C(l) 1.25 -2.60 1.69"}}, "doubts": ["The barrier to getting through the layer from the gas has no estimate here, and may be what limits this step."], "run_times": ["a search for a fragment's layers with the learned potential PET-MAD (104 atoms): 2,762 s on 16 vCPUs (AMD EPYC).", "anneals by molecular dynamics, and relaxations with a learned potential, and not DFT (80 atoms): 121 s on one shared H100.", "relaxations with a learned potential, and not DFT (80 atoms): 1 s on one shared H100.", "rev-vdW-DF2 relaxation of a slab in our DFT code, 4 runs (80 atoms): 62 to 118 s each on 16 vCPUs (AMD EPYC).", "rev-vdW-DF2 single point on a slab in our DFT code, with a search for lower electronic states, 3 runs (80 to 85 atoms): 67 to 276 s each on 16 vCPUs (AMD EPYC, Intel Xeon).", "a search for a fragment's poses with the learned potential PET-MAD (69 atoms): 295 s on 16 vCPUs (AMD EPYC).", "a search for a step's saddles with the learned potential PET-MAD, 2 runs (69 to 85 atoms): 391 to 1,058 s each on 16 vCPUs (AMD EPYC).", "a search for a fragment's poses among spectators with the learned potential PET-MAD (85 atoms): 422 s on 16 vCPUs (Intel Xeon).", "rev-vdW-DF2 search for a saddle and its ends in our DFT code, with the learned potential PET-MAD choosing the steps (85 atoms): 3,275 s on 16 vCPUs (Intel Xeon).", "r²SCAN+rVV10 single point on a slab in our DFT code, with a search for lower electronic states, 2 runs (80 to 85 atoms): 118 to 138 s each on 16 vCPUs (AMD EPYC).", "optB88-vdW single point on a slab in our DFT code, with a search for lower electronic states, 2 runs (80 to 85 atoms): 43 to 48 s each on 16 vCPUs (AMD EPYC).", "RPBE single point on a slab in our DFT code, with a search for lower electronic states, 2 runs (80 to 85 atoms): 37 to 151 s each on 16 vCPUs (AMD EPYC, Intel Xeon).", "rev-vdW-DF2 force constants of an adsorbate by finite differences in our DFT code (85 atoms): 626 s on 16 vCPUs (AMD EPYC)."]}